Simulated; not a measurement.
{"formula": "Pb3EuI8", "space_group": "R-3m", "property": "magnetocrystalline anisotropy and orbital moments", "method": {"name": "r²SCAN with spin–orbit coupling, by second variation with a local stand-in for r²SCAN's exchange–correlation kernel in the spins' response", "program": "dft", "known_error": "On insulators of Gd and Eu in our tests, the results that passed our checks missed the measured anisotropy by up to 0.4 meV for each such atom."}, "notes": ["These values belong to the calculated collinear order, which may well not be the real one, and another order would have others.", "The finest k-mesh has 392 points, with 272 empty bands and a smearing of 0.05 eV.", "An element's sites are numbered as they come in the structure.", "The remaining notes are on the crystal's structure and ground state.", "r²SCAN can make the volume of a compound of divalent Eu 5% too small.", "r²SCAN puts europium's filled 4f states too high, so the real gap may be much wider than r²SCAN's.", "With spin–orbit coupling a gap in r²SCAN+rVV10 is usually too narrow, so it needn't be nearer the real one than the gap without.", "r²SCAN+rVV10 can choose the wrong magnetic order, or give one to a crystal that really has none."], "caution": "Some of these results are doubtful; see the notes after them.", "values": {"anisotropy_constant_MJ_per_m3": null}, "structure": {"cell": {"a": 4.583, "c": 84.479}, "sites": [["Pb", "3a", 0, 0, 0], ["Pb", "6c", 0, 0, 0.0831], ["Eu", "3b", 0, 0, 0.5], ["I", "6c", 0, 0, 0.1885], ["I", "6c", 0, 0, 0.2724], ["I", "6c", 0, 0, 0.3555], ["I", "6c", 0, 0, 0.4385]], "relaxed_in": "r²SCAN+rVV10", "starting_structure": "a calculated one, made by putting other elements into a structure from the Materials Project or the Crystallography Open Database and relaxing it with the learned potential PET-OMat"}, "ground_state": {"method": "r²SCAN+rVV10", "program": "dft", "energy_above_hull_meV_per_atom": 3, "magnetic_order": "ferromagnetic", "kind_of_order_is_decided_in_this_method": false}, "notes_on_the_results": {"notes": ["None of the figures below is given as a value, since in r²SCAN Eu's f shell has an orbital moment of 0.72 μB against its spin, so it isn't just half filled, and semilocal functionals misjudge f levels that lie so near the Fermi level.", "Spin–orbit coupling is added to the collinear state by second variation. In r²SCAN the spin moments within atomic spheres are Eu 6.93, I1 −0.04 μB. The net spin moment gives μ₀M = 0.16 T. Without spin–orbit coupling, and on a rough k-mesh, the gap is about 0.5 eV.", "The spins come out lying in the plane at right angles to c. Along c they cost 1.29 meV per magnetic atom more, so K = −0.40 MJ/m³, to within about 0.27 from the k-points and their smearing.", "Orbital moments within atomic spheres, in second variation, with the spins along c and then along a, and positive where parallel to the atom's spin: Eu −0.704 and −0.719 μB.", "Nor is the anisotropy settled, since in the self-consistent runs with spin–orbit coupling it has next to no gap.", "The remaining notes are on the crystal's structure and ground state.", "The magnetic order is undecided, since the lowest states are too close to rank with confidence."]}, "run_times": {"this_property": ["r²SCAN single point with force-theorem magnetic anisotropy (12 atoms, 49 k-points, spin-polarised): 2.9 min on 4 vCPUs (Intel Xeon).", "r²SCAN single point with force-theorem magnetic anisotropy (12 atoms, 49 k-points, 392-point k-mesh for the non-self-consistent bands, spin-polarised): 8.0 min on 16 vCPUs (Intel Xeon).", "pymatgen, Ewald sums of magnetic dipoles: 1 s on 4 vCPUs (AMD EPYC).", "r²SCAN+SOC single point (12 atoms, 392 k-points): 8.3 min on 16 vCPUs (Intel Xeon).", "Together these used 4.5 vCPU-hours."]}}